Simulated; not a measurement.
{"step": "WCl5* + SiH3* → WCl4* + SiH3Cl*", "face": "tetragonal WSi₂(112)", "about": "Part of a network of reactions for the thermal atomic layer deposition of WSi2 on itself. The slab was cut from the crystal at rev-vdW-DF2's lattice (a = 3.226, c = 7.858 Å), and is 8.4 Å thick, with its lowest 57% of atoms held and Si outermost. In rev-vdW-DF2 it had the lowest surface energy of 19 endings of 9 low-index faces that aren't polar, each in its smallest cell, at chemical potentials midway between those of the film's equilibria with its two neighbouring solids. In rev-vdW-DF2's tests of this slab with Cl, CO and an adatom, a finer k-mesh than the energies' moved an energy of adsorption by up to 0.005 eV (0.3%), a wider cell (where the site was the same) by 0.04 eV (2.4%), and more held layers by 0.09 eV (5.5%), where the percentages are of those energies' mean size. Its outer atoms shift off their symmetric places, in patterns that lie within 0.02 eV a cell of one another. The film is taken to be this form of the crystal, though it may grow in another, or be amorphous.", "method": "Plane-wave PAW DFT in our DFT code. rev-vdW-DF2 made the structures and vibrations, from starts that learned potentials proposed, and r²SCAN+rVV10, optB88-vdW and RPBE are single points on those structures. optB88-vdW is close kin to rev-vdW-DF2, so their agreement shows little, and RPBE has no dispersion, so it binds large fragments too weakly. A star marks what is adsorbed. Each fragment is alone in its cell on a clean face, where a film that grows is crowded and rough. Energies are electronic, with no zero-point energy unless they say so. The slab is W24Si60, with its lowest 48 atoms held, in a cell of 1.24 nm² by 25 Å, with a dipole correction. Its k-mesh is 2×2 shifted for structures and 3×3 for energies, which are extrapolated from a Gaussian smearing of 0.2 eV. Each energy had a search for lower electronic states. rev-vdW-DF2's also tested for a magnet, and the other methods have spin only where it found one. Wavenumbers are with the slab held still, so by the reduced mass the stretch of a bond to one of its atoms is too low, by up to about half where that atom is much the lighter. Reactants and products are each at their lowest found, and apart, from runs that aren't among those timed here. For a metal complex that any cycle doses, a whole silane, H2, O2, O3 and N2O, that is only among the forms in which it lands from the gas. Atoms count as bonded within 1.22 times the sum of their covalent radii plus 0.1 Å, and hollows of different stacking aren't told apart.", "search": "The learned potential PET-MAD began 18 scans and 40 guesses with the bonds half made, and refined the lowest, which it also tried at 24 other places. Another learned potential climbed from 32 copies of the lowest tops. DFT tried 4 of the lowest paths, and a lower one may exist. Moves between sites and conformers are taken to be faster than the step. One calculator jumped between all these structures, which is the likely cause of any warning on its trajectory's energy.", "known_errors": ["Against 15 barriers of small molecules on Ru, Rh, Ir and NiAl, derived from measurements (three are those of functionals that match molecular beams, one of them RPBE), the mean absolute error was 0.41 eV (46% of the mean size) in rev-vdW-DF2, 0.50 (55%) in r²SCAN+rVV10, 0.35 (39%) in optB88-vdW and 0.16 (18%) in RPBE. On average rev-vdW-DF2 put the 7 from the gas 0.56 eV (77%) too low, the 5 splittings on the surface 0.29 eV (31%) too low and the 3 recombinations 0.28 eV (22%) too high. In rev-vdW-DF2, 29 differences between them of over 0.2 eV (0.87 on average) were 58% off, and 86% had the right sign. So rev-vdW-DF2 missed our pass mark (0.2 eV and 25%, with differences under 50% off and 85% right in sign). RPBE met it. Trends between faces are barely tested. No measured case had a halogen, a precursor or a large ligand, or was on Mo or a silicide.", "In all 26 whole reactions that were checked against tabulated enthalpies (of metal halides, carbonyls and RuO₄), all four methods put the way from the gaseous precursor to the film too far uphill, by a mean 1.6 to 1.9 eV a molecule (47% to 57% of the mean size). Their spread doesn't show this error, and how it's shared among the steps is unknown.", "A random 162 steps were searched again on PET-MAD alone, about three times as hard and from another seed. In rev-vdW-DF2 its top was over 0.1 eV lower (about 14% of a typical barrier) in 24, and that much higher in 11. Only 10 of the lower ones were converged saddles that lead to the products, and those were at most 0.5 eV lower.", "As a test of the program alone, VASP made r²SCAN+rVV10 single points on the same structures for 1099 steps of smaller fragments without spin. Its barriers differed from our DFT code's by a mean 0.004 eV (0.6% of their mean size), and by at most 0.03."], "outcome": "The top is a saddle that was converged on DFT's forces, with a negative curvature along its mode. DFT relaxations from its two sides gave the structures before and after it. Those could stop at 0.05 eV/Å, so either may be a shelf and no true minimum. The saddle's mode hardly changes the reacting W–Cl or Cl–Si distance, so it's mainly another motion, such as a turn, a slide or an approach to the slab.", "top_above_the_reactants_eV": {"rev-vdW-DF2": 0.29, "r²SCAN+rVV10": 0.28, "optB88-vdW": 0.49, "RPBE": 0.65, "range": "0.37 eV, 87% of their mean size (0.21 eV without RPBE)"}, "rates": {"about": "By transition-state theory, at kT/h over the highest in free energy of the top and the two sides, with no tunnelling, diffusion or count of equivalent paths. Where two fragments meet, a constant is per site, and is to be multiplied by both coverages. The adsorbate's atoms vibrate harmonically on a rigid slab, with imaginary modes and those under 50 cm⁻¹ raised to that, which understates the entropy of what is loosely bound.", "°C": [200, 300, 400], "forward": {"rev-vdW-DF2_zero_point_change_to_the_top_eV": 0.0, "rev-vdW-DF2_prefactor_over_the_top_at_300_°C_per_s": "1.4e+11", "log10_rate_constant_per_s": {"rev-vdW-DF2": [8.0, 8.5, 8.9], "r²SCAN+rVV10": [8.2, 8.7, 9.0], "optB88-vdW": [5.9, 6.8, 7.4], "RPBE": [4.2, 5.4, 6.2], "range": [4.0, 3.3, 2.8], "range_without_RPBE": [2.3, 1.9, 1.6]}}}, "in_rev-vdW-DF2": {"apart": {"WCl5*": "W to 2 Si and 1 W; Cl to 1 Si (×4)", "SiH3*": "Si to 1 Si", "SiH3Cl*": "no bond to the slab"}, "along_the_path": {"before": {"eV_against_the_top_on_the_structures_mesh": -0.01, "parting_W1–Cl6_Å": 2.62, "forming_Cl6–Si7_Å": 2.93, "bonded": "W to 2 Si and 2 W; Cl to 1 Si (×4); Si to 1 Si and 1 W; H to 1 Si"}, "top": {"eV_against_the_top_on_the_structures_mesh": 0.0, "parting_W1–Cl6_Å": 2.62, "forming_Cl6–Si7_Å": 2.92, "bonded": "W to 2 Si and 2 W; Cl to 1 Si (×4); Si to 1 Si and 1 W; H to 1 Si"}, "after": {"eV_against_the_top_on_the_structures_mesh": -3.13, "parting_W1–Cl6_Å": 3.83, "forming_Cl6–Si7_Å": 2.32, "bonded": "W to 5 Si and 2 W; Cl to 1 Si (×4); Si to 2 Si and 1 W; H to 1 Si"}}, "at_the_top": {"bonds_to_the_slab_Å": {"W1–Si(s)": [2.48, 2.95], "W1–W(s)": [3.36, 3.37], "Cl2–Si(s)": [2.2], "Cl3–Si(s)": [2.18], "Cl5–Si(s)": [2.25], "Cl6–Si(s)": [2.21], "Si7–Si(s)": [2.45], "Si7–W(s)": [2.53], "H10–Si(s)": [1.63]}, "own_bonds_Å": {"W1–Cl2": 2.95, "W1–Cl3": 2.6, "W1–Cl4": 2.39, "W1–Cl5": 2.72, "W1–Cl6": 2.62, "Si7–H8": 1.5, "Si7–H9": 1.5, "Si7–H10": 1.79}, "bader_charge_e": -2.36, "bader_charges_e": {"W1": 1.05, "Cl2": -0.66, "Cl3": -0.66, "Cl4": -0.49, "Cl5": -0.62, "Cl6": -0.67, "Si7": 1.62}, "work_function_eV": {"clean": 4.63, "with_it": 4.94}, "d_band_centre_of_the_bonded_atoms_when_clean_eV": -0.31, "largest_move_of_a_slab_atom_Å": 0.51, "wavenumbers_cm-1": "84i 59 66 83 93 97 107 122 126 126 150 160 168 182 204 266 276 281 291 303 306 437 508 599 745 894 1040 1547 2103 2131", "structure_Å": "W1 0.00 0.00 1.22; Cl2 2.81 0.28 2.07; Cl3 -2.45 0.29 2.05; Cl4 0.11 0.02 3.60; Cl5 0.21 2.58 2.04; Cl6 0.41 -2.46 2.03; Si7 -1.52 -4.56 1.40; H8 -2.40 -3.65 2.21; H9 -0.65 -5.36 2.33; H10 -2.79 -5.82 1.57; Si(s) -0.41 -0.42 -1.68; W(s) -1.18 1.99 -1.22; W(s) 2.01 -1.17 -1.22; Si(s) 1.24 1.22 -0.56; Si(s) 3.69 0.42 0.05; Si(s) -2.99 0.69 -0.02; Si(s) 0.59 3.53 0.03; Si(s) 0.83 -3.04 -0.06; W(s) -1.18 -4.40 -1.10; Si(s) -2.99 -5.89 -0.04"}}, "notes": ["WCl4* has no energy, as it relaxed to WCl2* + 2 Cl*.", "SiH3Cl* is taken as it lands from the gas, with no full bond from its Si to the slab. A form with one may be much lower, and may be the one in which it lands on another face.", "Past the top further bonds part, to give WCl2* + SiH2Cl* + 2 Cl* + H*, so the path doesn't end at the equation's products, and any backward rate follows only from detailed balance."], "run_times": ["a search for a fragment's poses with the learned potential PET-MAD (90 atoms): 1,185 s on 16 vCPUs (AMD EPYC).", "a search for a step's saddles with the learned potential PET-MAD (94 atoms): 2,164 s on 16 vCPUs (AMD EPYC).", "rev-vdW-DF2 search for a saddle and its ends in our DFT code, with the learned potential PET-MAD choosing the steps, 2 runs (94 atoms): 598 to 2,609 s each on 16 vCPUs (AMD EPYC).", "rev-vdW-DF2 relaxation of a slab in our DFT code (84 atoms): 26 s on 16 vCPUs (AMD EPYC).", "rev-vdW-DF2 single point on a slab in our DFT code, with a search for lower electronic states, 3 runs (84 to 94 atoms): 16 to 234 s each on 16 vCPUs (AMD EPYC).", "r²SCAN+rVV10 single point on a slab in our DFT code, with a search for lower electronic states, 2 runs (84 to 94 atoms): 82 to 148 s each on 16 vCPUs (AMD EPYC).", "optB88-vdW single point on a slab in our DFT code, with a search for lower electronic states, 2 runs (84 to 94 atoms): 29 to 49 s each on 16 vCPUs (AMD EPYC).", "RPBE single point on a slab in our DFT code, with a search for lower electronic states, 2 runs (84 to 94 atoms): 19 to 40 s each on 16 vCPUs (AMD EPYC).", "searches for saddles and their ends with a learned potential, and not DFT (94 atoms): 34 s on one shared H100.", "rev-vdW-DF2 force constants of an adsorbate by finite differences in our DFT code, 2 runs (94 atoms): 560 to 771 s each on 16 vCPUs (AMD EPYC)."]}